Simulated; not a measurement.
{"material": "Li on AlP(110)", "family": "semiconductors under one contact", "design": {"semiconductor": "AlP", "face": "(110)", "contact": "Li"}, "name": "Li on AlP(110)", "semiconductor": "AlP", "semiconductor_face": "(110)", "contact": "Li", "contact_structure": "bcc", "contact_space_group": "Im-3m", "spin": "none, so any magnetic order is left out", "terminating_element": null, "segregated_element": null, "method": "Periodic cells of alternating semiconductor and contact, each with two interfaces and its own orientation of the contact, which takes the strain. The learned potential PET-MAD chose each cell's endings and arrangement. Our DFT code then relaxed all but the semiconductor's middle in r²SCAN (PAW, 480 eV). A barrier joins r²SCAN's Fermi level to the bulk's HSE06 band edges through the electrostatic potential in that middle, with spin–orbit coupling in the valence edge. It and the interface energy are means of the cell's two interfaces. The interface energy is against the bulk semiconductor and the strained contact, whose strain energy is the learned potential's, at the chemical potentials given, which are in the middle of any range that is left free, and against the pure element for any added atoms. That with no reservoir has each cell at the potentials that favour it least, of those that the two crystals allow. A relaxation has settled once its forces are under 0.12 eV/Å and the next step promises under 0.03 eV, or once they are under 0.35 eV/Å and two steps have gained under 0.03 eV.", "check_against_measurements": {"summary": "The calculated electron barriers were compared with 84 published values, for cleanly laid metals and a few silicides on 16 semiconductors, and their difference between two semiconductors under one contact was 0.42 eV off (root mean square), or 0.38 eV without two partly finished cases. Diamond, SiC, GaN and ZnO were then set aside, as their barriers had been 0.6 to 1.2 eV off in separate checks of changing the contact, and on the other eleven it was 0.30 eV off, against 0.58 eV for predicting none, with barriers that were 0.16 eV too low on average, and nearly 0.4 eV on ZnS, ZnTe and CdTe. The difference between two contacts on one III–V crystal was worse than predicting none, and so was that between two nitrides or other such compounds on Si or Ge. On Ge, counting a later comparison, six of the seven contacts that were calculated under 0.35 eV measure 0.49 to 0.60. The ordered alloys, InAs, GaSb, AlSb, AlP, BP, BAs, BeTe, CdSe, the polar faces of CdS, compound contacts on any of these but Si and Ge, hole barriers, interface energies and the effect of changing the face are unchecked.", "properties": {"electron barrier": {"bar": "missed, with an error in a change of 0.42 eV, against a bar of 0.40 and 1.50 for predicting no change, once two partly finished cases are counted", "least_change_taken_as_resolved": "0.45 eV"}}, "failed": {"a barrier's change between two contacts on one III–V crystal": "an error in a change of 0.22 eV, against a bar of 0.40 and 0.17 for predicting no change", "a barrier's change between two nitrides or other such compounds on Si or Ge": "an error in a change of 0.36 eV, against a bar of 0.40 and 0.26 for predicting no change"}}, "notes": ["every interface is clean and at 0 K; the search lets the outer 3 to 4 Å of each crystal mix, which for a reactive metal can take up most or all of the contact, as that may be only 11 Å thick", "the search is short and can miss the lowest arrangement, and the barriers have no image lowering or band bending", "the k-mesh is shifted to leave out the zone's centre, so states at a band's very edge aren't sampled; a negative barrier means that the Fermi level lies in the band, and its size is rough", "VASP supplied the band edges' small steps from the k-mesh to the true extrema, and the spin–orbit shift"], "caution": "Some of these results are doubtful; see the notes after them.", "electron_barrier_eV": 0.04, "hole_barrier_eV": 2.22, "hse06_band_gap_eV": 2.26, "interface_energy_J_per_m2": -1.96, "interface_energy_with_no_reservoir_J_per_m2": -1.21, "values_are": "means over the cells", "cells_without_a_result": 0, "barrier_standard_error_eV": 0.51, "barrier_standard_error_is": "from the difference between a cell's two interfaces", "chemical_potentials_against_the_elements_eV": {"Al": -0.75, "P": -0.75, "Li": 0.0}, "cells": [{"contact_face": "(110)", "contact_strains_percent": [-3.6, -3.6], "area_angstrom2": 63.5, "formula": "Al33Li49P41", "electron_barrier_eV": 0.04, "hole_barrier_eV": 2.22, "interface_energy_J_per_m2": -1.96, "rough_electron_barriers_at_the_semiconductors_upper_and_lower_faces_from_the_field_in_its_middle_eV": [0.55, -0.48], "depth_of_the_deepest_atom_whose_bonding_differs_from_the_bulks_angstrom": 5.8, "k_mesh": [4, 4, 1], "largest_force_eV_per_angstrom": 0.067, "relaxation_settled": true, "thickest_mixed_layer_angstrom": 6.3, "contact_atoms": 49, "contact_atoms_over_3.6_angstrom_from_the_semiconductors": 10, "structure_from_the_learned_potential": {"lattice_angstrom": [[3.869, 5.472, 0.0], [-7.738, 5.472, 0.0], [-4.797, -1.112, 36.527]], "species": ["Li", "P", "Li", "Li", "Li", "Li", "Li", "P", "Li", "Li", "P", "Li", "P", "Li", "Li", "Li", "Li", "Li", "P", "P", "Al", "P", "Al", "Li", "Al", "Al", "P", "P", "Al", "Li", "P", "Al", "P", "Al", "P", "Al", "P", "Al", "P", "Al", "P", "Al", "P", "Al", "P", "Al", "P", "Al", "P", "Al", "P", "Al", "P", "Al", "P", "Al", "P", "Al", "P", "Al", "P", "Al", "P", "Al", "P", "Al", "P", "Al", "P", "Al", "P", "Al", "P", "P", "Al", "P", "P", "Al", "Al", "Al", "Al", "P", "Al", "P", "P", "Li", "Li", "Li", "Li", "Li", "P", "Al", "Li", "Li", "Li", "P", "Li", "P", "Li", "P", "Li", "Li", "Li", "Li", "Li", "Li", "Li", "Li", "Li", "Li", "Li", "Li", "Li", "Li", "Li", "Li", "Li", "Li", "Li", "Li", "Li", "Li", "Li"], "cartesian_positions_angstrom": [[-2.238, 4.266, -13.996], [-3.51, 6.388, -13.804], [-5.286, 4.679, -13.874], [-0.366, 6.273, -13.599], [0.136, 3.099, -13.718], [3.819, 5.897, -13.965], [-4.316, 8.69, -13.622], [1.818, 7.242, -14.136], [-2.217, 7.975, -12.237], [-5.513, 6.547, -12.048], [-3.312, 10.121, -11.952], [-1.967, 2.672, -11.852], [-0.354, 4.502, -11.892], [1.926, 5.456, -12.123], [-2.501, 5.58, -11.565], [-3.942, 8.38, -10.275], [0.118, 2.914, -10.149], [-5.176, 4.225, -10.165], [-1.761, 7.244, -9.907], [1.962, 6.907, -9.785], [-3.838, 11.102, -9.798], [-5.724, 6.914, -9.65], [-0.047, 5.673, -9.839], [-3.519, 6.104, -8.873], [-1.923, 2.71, -7.776], [-5.842, 8.312, -7.739], [-0.046, 4.199, -7.865], [-3.843, 9.607, -7.821], [-1.858, 8.179, -7.738], [-5.765, 5.497, -7.751], [-3.832, 4.085, -7.746], [-3.824, 5.431, -5.773], [-1.936, 6.827, -5.824], [-7.775, 5.487, -5.777], [-5.793, 6.865, -5.817], [0.005, 5.468, -5.824], [-1.935, 1.378, -5.826], [-1.935, 8.208, -3.869], [-3.869, 4.104, -3.869], [1.935, 2.736, -3.869], [-3.869, 9.576, -3.869], [-1.935, 2.736, -3.869], [0.0, 4.104, -3.869], [-3.869, 5.472, -1.935], [-1.935, 6.84, -1.935], [-7.738, 5.472, -1.935], [-5.804, 6.84, -1.935], [0.0, 5.472, -1.935], [-1.935, 1.368, -1.935], [-1.935, 8.208, 0.0], [-3.869, 4.104, 0.0], [-5.804, 8.208, 0.0], [-3.869, 9.576, 0.0], [-1.935, 2.736, 0.0], [0.0, 4.104, 0.0], [-3.869, 5.472, 1.935], [-1.935, 6.84, 1.935], [-7.738, 5.472, 1.935], [-5.804, 6.84, 1.935], [0.0, 5.472, 1.935], [-1.935, 1.368, 1.935], [-1.935, 8.208, 3.869], [-3.869, 4.104, 3.869], [-5.804, 8.208, 3.869], [-3.869, 9.576, 3.869], [-1.935, 2.736, 3.869], [0.0, 4.104, 3.869], [-3.849, 5.484, 5.786], [-1.912, 6.835, 5.792], [-7.772, 5.488, 5.741], [-5.815, 6.814, 5.823], [-0.001, 5.44, 5.81], [-1.961, 1.372, 5.841], [-3.91, 9.495, 7.662], [-1.886, 8.243, 7.658], [-0.025, 4.123, 7.827], [-3.83, 4.166, 7.806], [-1.923, 2.716, 7.777], [-5.892, 8.161, 7.743], [-0.058, 0.277, 9.161], [-3.741, 5.634, 9.72], [-1.925, 7.088, 9.672], [-0.136, 5.438, 9.841], [1.888, 6.832, 9.826], [-5.844, 6.842, 9.803], [-3.811, 2.946, 10.074], [-4.088, 8.541, 10.246], [0.027, 2.786, 10.693], [-2.039, 10.038, 11.272], [-0.723, 0.475, 11.892], [-3.526, 4.648, 11.919], [-1.046, 4.62, 12.202], [-2.454, 7.134, 12.064], [-2.71, 2.267, 12.392], [-5.573, 7.406, 12.425], [-3.851, 9.207, 12.676], [1.46, 4.382, 13.51], [-0.3, 2.511, 13.34], [-1.263, 8.921, 13.641], [-0.508, 6.398, 13.723], [-3.411, 11.062, 14.259], [-3.077, 5.746, 14.204], [-2.201, 1.59, 15.034], [-4.002, 8.399, 15.076], [-0.86, 4.294, 15.122], [0.874, 2.285, 15.666], [-1.068, 7.108, 16.023], [1.775, 2.034, 18.297], [-4.986, 5.135, 16.522], [-2.341, 4.744, 17.799], [-1.103, 1.961, 17.911], [-0.14, -0.582, 17.299], [-3.2, 7.555, 17.819], [-3.797, 2.21, 18.56], [0.895, 4.924, 17.549], [0.491, 1.112, 20.881], [-5.722, 4.292, 19.284], [-3.167, 4.044, 20.904], [-2.391, 0.818, 20.831], [2.979, 4.137, 20.254], [-4.339, 6.722, 20.492], [-1.647, 6.648, 20.372], [-0.21, 3.777, 19.897]]}, "structure_relaxed_in_r2scan": {"lattice_angstrom": [[3.869, 5.472, 0.0], [-7.738, 5.472, 0.0], [-4.941, -1.123, 36.61]], "species": ["Li", "P", "Li", "Li", "Li", "Li", "Li", "P", "Li", "Li", "P", "Li", "P", "Li", "Li", "Li", "Li", "Li", "P", "P", "Al", "P", "Al", "Li", "Al", "Al", "P", "P", "Al", "Li", "P", "Al", "P", "Al", "P", "Al", "P", "Al", "P", "Al", "P", "Al", "P", "Al", "P", "Al", "P", "Al", "P", "Al", "P", "Al", "P", "Al", "P", "Al", "P", "Al", "P", "Al", "P", "Al", "P", "Al", "P", "Al", "P", "Al", "P", "Al", "P", "Al", "P", "P", "Al", "P", "P", "Al", "Al", "Al", "Al", "P", "Al", "P", "P", "Li", "Li", "Li", "Li", "Li", "P", "Al", "Li", "Li", "Li", "P", "Li", "P", "Li", "P", "Li", "Li", "Li", "Li", "Li", "Li", "Li", "Li", "Li", "Li", "Li", "Li", "Li", "Li", "Li", "Li", "Li", "Li", "Li", "Li", "Li", "Li", "Li"], "cartesian_positions_angstrom": [[-2.258, 4.261, -14.07], [-3.502, 6.462, -13.84], [-5.212, 4.689, -13.909], [-0.366, 6.27, -13.702], [0.148, 3.135, -13.732], [3.897, 5.946, -13.93], [-4.357, 8.739, -13.66], [1.862, 7.205, -14.092], [-2.151, 8.012, -12.358], [-5.512, 6.57, -12.136], [-3.326, 10.122, -11.934], [-2.09, 2.705, -11.854], [-0.4, 4.531, -11.891], [1.896, 5.444, -12.235], [-2.553, 5.623, -11.7], [-3.933, 8.32, -10.406], [0.095, 2.898, -10.239], [-5.157, 4.179, -10.329], [-1.776, 7.248, -9.904], [1.967, 6.882, -9.767], [-3.828, 11.076, -9.832], [-5.742, 6.922, -9.655], [-0.065, 5.68, -9.89], [-3.538, 6.012, -9.01], [-1.923, 2.705, -7.797], [-5.843, 8.312, -7.762], [-0.047, 4.201, -7.869], [-3.85, 9.612, -7.805], [-1.892, 8.162, -7.763], [-5.763, 5.49, -7.78], [-3.849, 4.066, -7.72], [-3.824, 5.434, -5.785], [-1.935, 6.832, -5.809], [-7.778, 5.484, -5.791], [-5.797, 6.866, -5.821], [-0.001, 5.462, -5.838], [-1.942, 1.382, -5.821], [-1.935, 8.208, -3.869], [-3.869, 4.104, -3.869], [1.935, 2.736, -3.869], [-3.869, 9.576, -3.869], [-1.935, 2.736, -3.869], [0.0, 4.104, -3.869], [-3.869, 5.472, -1.935], [-1.935, 6.84, -1.935], [-7.738, 5.472, -1.935], [-5.804, 6.84, -1.935], [0.0, 5.472, -1.935], [-1.935, 1.368, -1.935], [-1.935, 8.208, 0.0], [-3.869, 4.104, 0.0], [-5.804, 8.208, 0.0], [-3.869, 9.576, 0.0], [-1.935, 2.736, 0.0], [0.0, 4.104, 0.0], [-3.869, 5.472, 1.935], [-1.935, 6.84, 1.935], [-7.738, 5.472, 1.935], [-5.804, 6.84, 1.935], [0.0, 5.472, 1.935], [-1.935, 1.368, 1.935], [-1.935, 8.208, 3.869], [-3.869, 4.104, 3.869], [-5.804, 8.208, 3.869], [-3.869, 9.576, 3.869], [-1.935, 2.736, 3.869], [0.0, 4.104, 3.869], [-3.851, 5.503, 5.815], [-1.905, 6.854, 5.793], [-7.739, 5.539, 5.734], [-5.789, 6.866, 5.799], [0.002, 5.453, 5.834], [-1.957, 1.388, 5.812], [-3.861, 9.634, 7.576], [-1.923, 8.309, 7.666], [-0.013, 4.096, 7.785], [-3.82, 4.184, 7.805], [-1.923, 2.686, 7.804], [-5.775, 8.249, 7.738], [0.07, -0.006, 9.538], [-3.786, 5.69, 9.739], [-1.908, 7.082, 9.653], [-0.101, 5.444, 9.786], [1.905, 6.816, 9.778], [-5.778, 6.973, 9.714], [-3.785, 2.957, 10.049], [-4.151, 8.563, 10.627], [0.009, 2.641, 10.727], [-2.159, 9.861, 11.437], [-0.771, 0.115, 11.999], [-3.526, 4.644, 11.919], [-1.018, 4.568, 12.187], [-2.33, 7.056, 12.047], [-2.675, 2.186, 12.297], [-5.591, 7.259, 12.509], [-3.78, 8.843, 13.119], [1.478, 4.213, 13.843], [-0.314, 2.418, 13.342], [-1.192, 8.832, 13.747], [-0.435, 6.3, 13.699], [-3.451, 10.844, 14.449], [-3.138, 6.033, 14.141], [-2.17, 1.498, 14.979], [-4.114, 8.324, 15.468], [-1.025, 4.26, 15.068], [0.691, 2.208, 15.688], [-1.01, 7.024, 15.998], [1.794, 2.02, 18.332], [-4.872, 5.062, 16.642], [-2.27, 4.747, 17.845], [-1.182, 1.95, 17.975], [-0.074, -0.528, 17.472], [-3.092, 7.524, 18.004], [-3.86, 2.187, 18.684], [0.948, 4.863, 17.462], [0.393, 1.138, 20.961], [-5.748, 4.303, 19.493], [-3.228, 4.054, 21.02], [-2.515, 0.773, 21.008], [2.948, 4.179, 20.338], [-4.406, 6.741, 20.627], [-1.728, 6.574, 20.547], [-0.262, 3.808, 20.017]]}}], "notes_on_the_results": {"notes": ["in cell 1 the two interfaces together are rich in the semiconductor's anions, as the search could choose among a face's endings and add atoms; a real contact with fewer to draw on could have another barrier", "at electron barriers under 0.04 eV the Fermi level is inside r²SCAN's own conduction band, whose electrons may hold the barrier up", "in its cell the two crystals have mixed, so the interface isn't abrupt: the barrier there is that of the mixed layer found, and not of the contact's own crystal and face, and the interface energy includes the heat of that reaction, as far as this thin cell and short search let it go", "the search could add or remove atoms at the chemical potentials given, as if from a reservoir, and the interface energy includes what that gained; had the two crystals been their only source, with pure elements left over, the same cells would give −1.21 J/m², or less if those elements reacted in turn", "in cell 1 the thin contact has sheared, changed its structure or lost its order, as most atoms in its middle have left its crystal's sites, and the interface energy includes what that gained"]}, "run_times": ["structure search with the learned potential PET-MAD, 3 runs (123 to 162 atoms): 557 to 692 s each on 16 vCPUs (AMD EPYC).", "r²SCAN relaxation in our DFT code (123 atoms): 113 s on 16 vCPUs (Intel Xeon).", "r²SCAN single point in our DFT code (123 atoms): 138 s on 16 vCPUs (AMD EPYC)."]}